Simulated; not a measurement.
{"formula": "Ni2Cu3Al3", "space_group": "P-62m", "property": "Bader charges", "method": {"name": "r²SCAN, with Bader's analysis of the density", "program": "our DFT code", "known_error": "In our tests on over 100 crystals, our DFT code's and VASP's mean charges of an element differed by 0.01 e in the median, and by about 0.3 e at most, in perchlorates, where our DFT code's match a calculation with all the electrons."}, "notes": ["A Bader charge is not an oxidation state: in a salt it's usually smaller, and in an alloy it also counts how the atoms share the space.", "Our own script averages the atoms' charges, and gives any maximum of the density on a bond between two like atoms of a non-metal or metalloid to those atoms.", "Electrons between the atoms, as in an electride, count as an atom's unless the density has a maximum there."], "values": {"mean_charges_e": {"Ni": -2.11, "Cu": -0.43, "Al": 1.84}, "mean_basin_volumes_Å3": {"Ni": 18.4, "Cu": 14.3, "Al": 6.2}}, "structure": {"cell": {"a": 6.512, "c": 2.682}, "sites": [["Ni", "2c", "1/3", "2/3", 0], ["Cu", "3f", 0.2274, 0, 0], ["Al", "3g", 0.5996, 0, 0.5]], "relaxed_in": "r²SCAN", "starting_structure": "a calculated one from the Alexandria database"}, "ground_state": {"method": "r²SCAN", "program": "our DFT code", "energy_above_hull_meV_per_atom": 83, "magnetic_order": "none"}, "run_times": {"this_property": ["Our DFT code, r²SCAN single point with Bader charges (8 atoms, 1,152 k-points): 62 s on 4 vCPUs (Intel Xeon)."]}}